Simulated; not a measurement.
{"formula": "CsTcH2F8", "space_group": "P-1", "property": "electric field gradients and quadrupole couplings", "method": {"name": "r²SCAN", "program": "dft", "known_error": "In our tests on 74 crystals, none a known magnet or with a U, 83 quadrupole couplings lay typically 10% from the measured ones, but small ones can be far off, and in four salts with nearly degenerate d orbitals Fe's Mössbauer splittings were mostly 1.6 to 3 times too large."}, "notes": ["The gradients are for atoms at rest. Vzz is the tensor's principal value of largest size. A coupling is the size of eQVzz/h, for the isotope's tabulated quadrupole moment Q (Stone, IAEA, INDC(NDS)-0833, 2021). A site's number counts its element's sites in the structure's order.", "The gradients are those of the magnetic state, whose order, uneven filling of the orbitals or slight distortion can give a site a gradient or an asymmetry that the structure's symmetry forbids. Where it makes a site's atoms differ, the largest is given. An NQR line leaves out the hyperfine field of that order, which would split it.", "Our tests had no ²H.", "The remaining notes are on the crystal's structure and ground state.", "r²SCAN can choose the wrong magnetic order, or give one to a crystal that really has none."], "caution": "Some of these results are doubtful; see the notes after them.", "values": {"sites": {"Cs": {"Vzz_1e21_V_per_m2": -3.82, "asymmetry": 0.91, "Vzz_axis": "at 25° to its shortest bond (to F)", "isotope": "133Cs", "quadrupole_coupling_size_MHz": 0.317, "highest_NQR_line_MHz": 0.062}, "Tc": {"Vzz_1e21_V_per_m2": -11.8, "asymmetry": 0.06, "isotope": "99Tc", "quadrupole_coupling_size_MHz": 36.9, "highest_NQR_line_MHz": 6.14}, "H": {"Vzz_1e21_V_per_m2": 3.41, "asymmetry": 0.02, "isotope": "2H", "quadrupole_coupling_size_MHz": 0.236, "highest_NQR_line_MHz": 0.178}, "F1": {"Vzz_1e21_V_per_m2": -8.48, "asymmetry": 0.99}, "F2": {"Vzz_1e21_V_per_m2": 8.45, "asymmetry": 0.92}, "F3": {"Vzz_1e21_V_per_m2": 12.2, "asymmetry": 0.27}, "F4": {"Vzz_1e21_V_per_m2": 21.2, "asymmetry": 0.04}}}, "structure": {"cell": {"a": 5.6, "b": 5.123, "c": 7.974, "alpha": 87.57, "beta": 117.34, "gamma": 112.22}, "sites": [["Cs", "1a", 0, 0, 0], ["Tc", "1g", 0, -0.5, 0.5], ["H", "2i", 0.4465, 0.3057, 0.8259], ["F", "2i", 0.1406, 0.4271, 0.3455], ["F", "2i", 0.3615, 0.7959, 0.6491], ["F", "2i", 0.1343, 0.2418, 0.6646], ["F", "2i", 0.3733, 0.6606, 1.0604]], "relaxed_in": "r²SCAN", "starting_structure": "a calculated one from the Alexandria database"}, "ground_state": {"method": "r²SCAN", "program": "dft", "energy_above_hull_meV_per_atom": 0, "magnetic_order": "ferromagnetic", "kind_of_order_is_decided_in_this_method": false}, "notes_on_the_results": {"notes": ["Where the asymmetry is near 1, Vzz's sign and axis say little.", "The remaining notes are on the crystal's structure and ground state.", "The magnetic order is undecided, since the lowest states are too close to rank with confidence.", "Without a U, the gap in r²SCAN of a compound with moments on an open d shell can be several times too narrow."]}, "run_times": {"this_property": ["r²SCAN single point with electric field gradients (12 atoms, 224 k-points, spin-polarised): 40 s on 16 vCPUs (Intel Xeon)."]}}